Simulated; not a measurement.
{"material": "amorphous SiO₂/largely crystalline HfO₂ with an oxide layer of 75% Ba and 25% B", "family": "dipole layers between amorphous silica and largely crystalline hafnia", "design": {"dopant": "B", "codopant": "Ba", "share": 75}, "added_cations_1e14_per_cm2": {"B": 1.81, "Ba": 5.44}, "method": "Learned potentials made this structure. NEP89 quenched the two films, and PET-MAD relaxed them, and then, with every mass set to 25 u, melted the middle of the stack at 5000 K, held it at 3200 K for 4.5 ps, cooled it to 1400 K in 9 ps and then to 100 K, and relaxed it. r²SCAN at 500 eV (PAW, Γ point, dipole correction) then relaxed it for up to 12 steps, towards 0.12 eV/Å. Atoms tagged 0 stayed where the potentials put them, and those tagged 2 moved as one body. The undoped stacks' and crystalline oxides' values were calculated beforehand in the DFT code, with the same PAW files. A threshold shift is the vacuum step of a blank, which is the same stack with a layer of HfO₂, less this stack's.", "check_against_measurements": "This method missed its check: for six elements, differences between mean shifts were 0.32 V off, where 0.25 was allowed and predicting no change gives 0.44. That supports a large change's direction, and not its size. The other quantities are unchecked. No measured shift was compared for B. No measured shift was compared for Ba.", "limits": "There is no silicon channel, gate metal or fixed charge, and the layer was put at the interface by hand. The potentials have no explicit long-range electrostatics. PET-MAD's energies favour large dipoles more than r²SCAN's do, so it probably exaggerates differences between layers. The slab's free faces can set its gap. The melt's height is fixed by an assumed volume for each oxide, which the added thickness mostly repeats.", "note": "This is one small glass. Its step scatters from glass to glass by 0.6 to 1.2 V, depending on the layer, so only the mean of many is a prediction. A state's shares are as the DFT code divides it among the atoms, and another division would give other shares.", "zero_of_the_shifts": "The blank only adds HfO₂ to HfO₂, which should shift nothing, yet its vacuum step lies 0.26 ± 0.05 V from that of the stack with no layer, for an unknown cause. So the zero of these shifts is unsure by about that much, and those from the blank were mostly more negative than the measured ones.", "threshold_shift_of_all_cells_V": {"mean": -1.201, "standard_error": 0.093, "cells": 127, "mean_from_the_stack_with_no_layer": -0.94}, "r2SCAN": {"vacuum_step_hafnia_less_silica_eV": 0.267, "slab_gap_eV": 3.595, "highest_filled_state_shares": {"O": 0.95, "Si": 0.0, "Hf": 0.04, "Ba": 0.0, "B": 0.0}, "lowest_empty_state_shares": {"O": 0.67, "Si": 0.32, "Hf": 0.0, "Ba": 0.01, "B": 0.0}, "threshold_shift_V": -1.817, "largest_force_left_eV_per_angstrom": 0.104, "dopants": {"B": {"effective_coordination_number": 2.98, "oxygen_bond_angstrom": 1.373, "share_of_its_oxygens_on_Si": 0.17, "share_of_its_oxygens_on_Hf": 0.83}, "Ba": {"effective_coordination_number": 5.75, "oxygen_bond_angstrom": 2.705, "share_of_its_oxygens_on_Si": 0.46, "share_of_its_oxygens_on_Hf": 0.64}}, "Si_O_Si_bridges": 43, "oxygens_on_one_Si": 10, "O_O_bonds": 0}, "structure_from_the_learned_potentials": {"cell_angstrom": [10.5, 10.5, 30.0], "elements": "O O Si O O O O O O O Si O O O Si Si O O Si Si O O Si Si O O Si O Si Si O Si Si Si Si Si O Si Si O Si O Si O O O O O Si O O O O O O Si O O O O O O O Si O O Si O O O O O Hf O O Hf O O O O O Hf Hf Hf O Hf O O O O Hf O O O Hf O O Hf Hf O O O O O O O Hf O O O Hf Hf Hf O O O O O O O O Hf O O O Hf Hf Hf O Hf O Hf O O Hf O O O O Hf Hf Hf O O O O O Ba O O B Ba Ba Ba O B Ba O O Ba O", "tags": "01011101001011010000100101111100011100000000010100001111011111011111100021121221221111222221221111221121121221112112212122112112122221121122122111111111111111111", "positions_angstrom": [[8.918, 8.432, 8.655], [3.986, 7.914, 12.224], [9.775, 1.052, 7.422], [7.673, 10.224, 10.382], [0.81, 5.411, 11.863], [0.828, 0.789, 11.985], [4.837, 8.443, 8.253], [9.299, 6.766, 13.132], [6.283, 1.078, 8.869], [0.777, 1.049, 6.834], [8.795, 0.135, 14.833], [5.702, 6.305, 5.825], [7.392, 0.19, 14.061], [5.057, 6.612, 10.269], [7.134, 6.383, 6.697], [2.74, 8.405, 11.28], [3.78, 4.45, 5.57], [2.109, 9.531, 5.709], [1.842, 8.138, 6.551], [5.511, 2.351, 8.223], [9.94, 9.346, 10.936], [2.535, 3.349, 7.524], [4.111, 5.93, 6.221], [8.992, 3.392, 10.675], [6.579, 3.515, 8.001], [1.541, 8.866, 12.308], [1.403, 2.026, 11.175], [2.207, 7.088, 10.479], [0.22, 9.856, 12.257], [9.104, 9.865, 9.649], [4.159, 5.885, 7.844], [8.142, 3.76, 7.723], [2.794, 3.078, 9.093], [10.41, 4.616, 15.599], [2.137, 5.547, 10.99], [9.912, 5.396, 12.696], [8.94, 2.442, 7.122], [2.239, 0.499, 6.407], [9.228, 8.556, 7.065], [8.087, 7.658, 6.295], [5.133, 6.892, 8.688], [8.111, 5.044, 6.698], [3.501, 2.99, 6.259], [4.367, 2.756, 9.292], [4.866, 2.257, 6.749], [2.822, 2.356, 11.975], [2.849, 6.98, 5.902], [7.796, 2.276, 10.893], [3.508, 9.333, 8.583], [3.264, 0.193, 7.689], [6.653, 6.576, 8.239], [2.259, 8.384, 8.12], [3.81, 0.259, 13.432], [3.436, 5.373, 11.981], [5.432, 1.134, 11.432], [4.233, 1.561, 12.6], [0.204, 7.961, 6.607], [2.277, 4.434, 9.847], [0.031, 2.928, 10.992], [5.846, 6.041, 12.828], [4.896, 2.666, 13.577], [0.432, 6.137, 15.882], [8.663, 4.085, 9.234], [6.735, 1.084, 10.466], [3.259, 9.509, 10.196], [8.779, 4.513, 11.85], [4.688, 6.441, 11.852], [1.923, 1.845, 9.65], [10.29, 4.432, 13.989], [9.102, 10.183, 6.812], [2.8, 1.732, 5.477], [9.939, 0.973, 9.041], [10.404, 7.96, 24.097], [5.004, 0.442, 20.87], [8.895, 0.059, 20.773], [6.904, 2.712, 24.099], [1.976, 5.421, 20.873], [1.657, 4.005, 24.471], [3.404, 1.237, 22.71], [6.626, 7.056, 18.517], [10.402, 9.211, 22.513], [3.404, 2.711, 24.097], [4.99, 9.675, 19.292], [10.279, 1.508, 20.247], [8.758, 9.504, 15.994], [8.446, 2.634, 17.161], [8.654, 1.566, 24.523], [3.404, 6.488, 22.711], [6.905, 6.487, 22.711], [8.653, 9.255, 24.471], [8.654, 5.375, 22.998], [8.596, 8.32, 19.93], [10.405, 6.489, 22.707], [1.653, 1.564, 24.521], [7.736, 8.428, 17.386], [7.286, 3.873, 18.464], [10.071, 2.009, 18.276], [3.535, 6.397, 20.205], [3.404, 7.961, 24.098], [5.154, 1.565, 24.523], [1.607, 0.837, 20.977], [5.465, 5.02, 16.203], [10.404, 1.238, 22.711], [3.584, 6.924, 15.433], [6.52, 2.403, 16.599], [5.155, 6.815, 24.523], [5.257, 3.718, 17.714], [6.903, 9.21, 22.515], [10.403, 3.962, 22.517], [5.028, 8.036, 20.436], [6.861, 7.116, 20.489], [1.794, 2.201, 17.438], [6.906, 7.96, 24.098], [2.259, 7.856, 19.668], [4.085, 5.602, 18.407], [5.15, 4.005, 24.472], [8.651, 4.007, 24.473], [8.68, 2.671, 20.595], [6.904, 1.238, 22.711], [5.447, 5.522, 20.861], [8.656, 6.814, 24.523], [5.154, 0.124, 22.998], [10.492, 9.771, 19.314], [1.97, 2.72, 19.324], [3.404, 3.961, 22.513], [3.418, 1.769, 20.495], [7.029, 3.72, 20.44], [1.653, 0.125, 22.996], [5.085, 2.976, 19.734], [5.154, 5.375, 22.999], [5.153, 9.255, 24.471], [8.653, 0.126, 22.998], [6.904, 3.96, 22.515], [8.966, 4.298, 16.248], [1.883, 9.34, 18.397], [1.652, 9.255, 24.469], [6.634, 9.948, 18.224], [8.158, 5.493, 20.767], [3.404, 9.209, 22.514], [10.404, 2.711, 24.099], [4.849, 6.897, 16.871], [1.653, 5.375, 22.999], [1.653, 6.815, 24.523], [3.677, 2.715, 16.916], [3.94, 8.716, 17.702], [6.39, 7.985, 16.002], [9.944, 9.956, 13.683], [2.301, 8.977, 14.865], [1.016, 8.088, 17.05], [9.36, 7.134, 17.372], [9.338, 9.472, 20.048], [10.438, 6.193, 19.741], [7.291, 8.176, 13.35], [3.237, 4.507, 14.62], [1.053, 3.613, 16.157], [0.061, 7.163, 16.754], [7.017, 3.91, 14.039], [9.11, 1.576, 15.517], [1.744, 0.305, 16.882], [5.286, 0.465, 15.651], [3.317, 0.361, 18.999]]}, "structure_after_r2SCAN": {"cell_angstrom": [10.5, 10.5, 30.0], "elements": "O O Si O O O O O O O Si O O O Si Si O O Si Si O O Si Si O O Si O Si Si O Si Si Si Si Si O Si Si O Si O Si O O O O O Si O O O O O O Si O O O O O O O Si O O Si O O O O O Hf O O Hf O O O O O Hf Hf Hf O Hf O O O O Hf O O O Hf O O Hf Hf O O O O O O O Hf O O O Hf Hf Hf O O O O O O O O Hf O O O Hf Hf Hf O Hf O Hf O O Hf O O O O Hf Hf Hf O O O O O Ba O O B Ba Ba Ba O B Ba O O Ba O", "tags": "01011101001011010000100101111100011100000000010100001111011111011111100021121221221111222221221111221121121221112112212122112112122221121122122111111111111111111", "positions_angstrom": [[8.918, 8.432, 8.655], [4.078, 7.868, 12.186], [9.775, 1.052, 7.422], [7.718, 10.213, 10.358], [0.742, 5.549, 11.632], [0.863, 0.729, 11.906], [4.837, 8.443, 8.253], [9.404, 6.623, 13.29], [6.283, 1.078, 8.869], [0.777, 1.049, 6.834], [8.947, 0.01, 14.708], [5.702, 6.305, 5.825], [7.496, -0.019, 14.026], [5.083, 6.552, 10.249], [7.134, 6.383, 6.697], [2.854, 8.382, 11.236], [3.78, 4.45, 5.57], [2.109, 9.531, 5.709], [1.842, 8.138, 6.551], [5.511, 2.351, 8.223], [10.024, 9.282, 10.845], [2.535, 3.349, 7.524], [4.111, 5.93, 6.221], [9.027, 3.376, 10.664], [6.579, 3.515, 8.001], [1.623, 8.798, 12.219], [1.44, 1.997, 11.167], [2.349, 7.098, 10.371], [0.31, 9.777, 12.168], [9.139, 9.86, 9.633], [4.159, 5.885, 7.844], [8.142, 3.76, 7.723], [2.794, 3.078, 9.093], [10.733, 4.381, 15.4], [2.154, 5.581, 10.915], [10.007, 5.329, 12.659], [8.94, 2.442, 7.122], [2.239, 0.499, 6.407], [9.228, 8.556, 7.065], [8.087, 7.658, 6.295], [5.133, 6.892, 8.688], [8.111, 5.044, 6.698], [3.501, 2.99, 6.259], [4.367, 2.756, 9.292], [4.866, 2.257, 6.749], [2.869, 2.298, 11.953], [2.849, 6.98, 5.902], [7.834, 2.254, 10.881], [3.508, 9.333, 8.583], [3.264, 0.193, 7.689], [6.653, 6.576, 8.239], [2.259, 8.384, 8.12], [3.853, 0.146, 13.337], [3.399, 5.366, 11.959], [5.467, 1.065, 11.385], [4.282, 1.47, 12.559], [0.204, 7.961, 6.607], [2.289, 4.441, 9.804], [0.068, 2.909, 10.976], [5.885, 5.88, 12.753], [4.999, 2.536, 13.524], [0.879, 5.858, 15.721], [8.663, 4.085, 9.234], [6.774, 1.061, 10.452], [3.318, 9.536, 10.185], [8.822, 4.49, 11.839], [4.718, 6.357, 11.834], [1.933, 1.837, 9.629], [10.602, 4.275, 13.78], [9.102, 10.183, 6.812], [2.8, 1.732, 5.477], [9.939, 0.973, 9.041], [10.921, 7.621, 23.802], [5.489, 0.16, 20.602], [9.402, -0.167, 20.508], [7.421, 2.373, 23.804], [2.459, 5.15, 20.581], [2.174, 3.667, 24.176], [3.921, 0.898, 22.414], [7.016, 6.862, 18.295], [10.919, 8.873, 22.218], [3.921, 2.372, 23.802], [5.458, 9.357, 19.061], [10.828, 1.307, 19.947], [9.101, 9.458, 15.925], [8.769, 2.425, 16.997], [9.171, 1.228, 24.228], [3.921, 6.149, 22.416], [7.422, 6.148, 22.416], [9.169, 8.916, 24.176], [9.171, 5.036, 22.703], [9.0, 8.131, 19.615], [10.922, 6.151, 22.412], [2.17, 1.226, 24.226], [8.162, 8.218, 17.193], [7.626, 3.74, 18.19], [10.466, 1.698, 17.943], [4.034, 6.153, 20.009], [3.921, 7.622, 23.803], [5.671, 1.226, 24.228], [2.126, 0.371, 20.662], [5.807, 4.793, 15.967], [10.92, 0.899, 22.416], [4.001, 6.792, 15.2], [6.822, 2.157, 16.454], [5.672, 6.476, 24.228], [5.586, 3.519, 17.523], [7.42, 8.872, 22.22], [10.92, 3.623, 22.222], [5.529, 7.753, 20.274], [7.354, 6.867, 20.262], [2.08, 1.938, 17.191], [7.422, 7.621, 23.803], [2.795, 7.669, 19.504], [4.513, 5.389, 18.184], [5.667, 3.667, 24.177], [9.168, 3.668, 24.178], [9.157, 2.429, 20.181], [7.421, 0.899, 22.416], [5.958, 5.222, 20.575], [9.173, 6.476, 24.228], [5.671, -0.214, 22.703], [10.926, 9.504, 18.999], [2.2, 2.305, 19.144], [3.921, 3.622, 22.218], [3.9, 1.447, 20.248], [7.499, 3.484, 20.149], [2.17, -0.214, 22.701], [5.486, 2.71, 19.499], [5.671, 5.036, 22.704], [5.67, 8.916, 24.176], [9.17, -0.213, 22.703], [7.421, 3.621, 22.22], [9.312, 4.097, 16.091], [2.356, 9.128, 18.239], [2.169, 8.917, 24.174], [7.05, 9.742, 18.005], [8.673, 5.233, 20.472], [3.921, 8.871, 22.219], [10.921, 2.372, 23.804], [5.276, 6.693, 16.63], [2.17, 5.037, 22.704], [2.17, 6.476, 24.228], [3.964, 2.556, 16.763], [4.384, 8.464, 17.48], [6.818, 7.761, 15.793], [10.02, 9.813, 13.556], [2.528, 8.73, 14.709], [1.489, 7.778, 16.946], [9.775, 6.931, 17.114], [9.777, 9.267, 19.743], [10.961, 6.173, 19.566], [7.384, 8.013, 13.223], [3.487, 4.386, 14.552], [1.352, 3.317, 15.885], [0.509, 6.901, 16.581], [7.204, 3.681, 13.99], [9.303, 1.502, 15.232], [2.2, 0.05, 16.654], [5.4, 0.278, 15.626], [3.864, 0.128, 18.694]]}, "run_times": ["melt and quench of 2 cells with the learned potential PET-MAD, 64 runs (161 atoms): 2,412 to 5,776 s each on 4 vCPUs (AMD EPYC, Intel Xeon).", "r²SCAN relaxation, 127 runs (161 atoms): 145 to 1,361 s each on 16 vCPUs (AMD EPYC, Intel Xeon).", "HSE06 single point, 4 runs (161 atoms): 415 to 1,049 s each on 16 vCPUs (AMD EPYC, Intel Xeon)."]}